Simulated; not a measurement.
{"formula": "Sc4BiAs2", "space_group": "Cmcm", "property": "Bader charges", "method": {"name": "r²SCAN, with Bader's analysis of the density", "program": "our DFT code", "known_error": "In our tests on over 100 crystals, our DFT code's and VASP's mean charges of an element differed by 0.01 e in the median, and by about 0.3 e at most, in perchlorates, where our DFT code's match a calculation with all the electrons."}, "notes": ["Sites are numbered by element in the order of the structure's list, and are given only where an element's atoms differ by 0.05 e or more.", "A Bader charge is not an oxidation state: in a salt it's usually smaller, and in an alloy it also counts how the atoms share the space.", "Our own script averages the atoms' charges, and gives any maximum of the density on a bond between two like atoms of a non-metal or metalloid to those atoms.", "Electrons between the atoms, as in an electride, count as an atom's unless the density has a maximum there.", "The values leave out spin–orbit coupling."], "values": {"mean_charges_e": {"Sc": 1.42, "Bi": -1.75, "As": -1.96}, "charges_of_unlike_sites_e": {"Sc1": 1.61, "Sc2": 1.42, "Sc3": 1.32}, "mean_basin_volumes_Å3": {"Sc": 13.9, "Bi": 42.8, "As": 31.8}}, "structure": {"cell": {"a": 3.96, "b": 12.677, "c": 12.894}, "sites": [["Sc", "4a", 0, 0, 0], ["Sc", "4c", 0, 0.4308, 0.25], ["Sc", "8f", 0, 0.2612, 0.6203], ["Bi", "4c", 0, 0.1068, 0.25], ["As", "8f", 0, 0.3666, 0.0562]], "relaxed_in": "r²SCAN", "starting_structure": "a calculated one from the Alexandria database"}, "ground_state": {"method": "r²SCAN", "program": "our DFT code", "energy_above_hull_meV_per_atom": 42, "magnetic_order": "none"}, "run_times": {"this_property": ["Our DFT code, r²SCAN single point with Bader charges (14 atoms, 324 k-points): 24 s on 16 vCPUs (AMD EPYC)."]}}